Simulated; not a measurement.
{"formula": "Ti3Se4", "space_group": "C2/m", "property": "surface energy and work function", "of": {"face": "(1 1 0)", "termination": "half a plane of Ti, with Se at 0.39 Å and Ti at 0.87 Å beneath it as cut"}, "method": {"name": "r²SCAN on a slab", "program": "dft"}, "notes": ["Those differ slightly, which adds to the error of any difference between the runs, and can by itself fail a check.", "The cut leaves half of one plane on each side, and a face that ends in a whole plane can have very different values.", "The cut breaks 17.2 Ti–Se (2.55 to 2.67 Å) and 4.9 Ti–Ti (3.07 to 3.24 Å) bonds per nm², for the two new faces together.", "The slab is bare and stoichiometric. A learned potential (PET-OMat) chose its cut and starting positions, from which r²SCAN relaxed it.", "The remaining notes are on the crystal's structure and ground state.", "A real form can lie above another if it is made at high pressure or temperature. DFT can also misrank two forms, as r²SCAN puts rutile above anatase, and hcp Co above bcc.", "Without a U, r²SCAN can turn an insulating sulfide or selenide with moments into a metal, as r²SCAN did GaV₄S₈ in our tests, though most such metals had no gap in HSE06 either.", "r²SCAN can give a metal moments that are too large, or that the real one lacks, and can choose the wrong order."], "caution": "Some of these results are doubtful; see the notes after them.", "structure": {"cell": {"a": 13.638, "b": 3.614, "c": 6.459, "beta": 117.57}, "sites": [["Ti", "2a", 0, 0, 0], ["Ti", "4i", 0.2523, 0, 0.2944], ["Se", "4i", 0.1133, 0, 0.4523], ["Se", "4i", 0.3656, 0, 0.0292]], "relaxed_in": "r²SCAN", "starting_structure": "a calculated one from the Materials Project", "slab": {"atoms": 56, "thickness_A": 13.9, "surface_cell": {"a": 7.12, "b": 11.5, "gamma": 84.4}}}, "values": {"surface_energy_J_per_m2": null, "work_function_eV": null}, "ground_state": {"method": "r²SCAN", "program": "dft", "energy_above_hull_meV_per_atom": 10, "magnetic_order": "antiferromagnetic", "kind_of_order_is_decided_in_this_method": false}, "notes_on_the_results": {"notes": ["The slab, or the cell that it's set against, may not have kept the crystal's state of spins and orbitals. So its figures are unreliable, and none is given as a value.", "The remaining notes are on the crystal's structure and ground state.", "The crystal lies 10 meV per atom above another structure of this formula, one from the Materials Project in space group P6_3/m.", "The magnetic order is undecided, since the lowest states are too close to rank with confidence."], "on_the_method": {"known_error": "None applies, since it gives no value."}}, "run_times": {"this_property": ["The learned potential PET-OMat, first guess at the structure, which DFT may not use (14 atoms): 7 s on 4 vCPUs (Intel Xeon).", "The learned potential PET-OMat, screening and relaxations of candidate slabs, 3 runs (at most 96 atoms): from 61 s (1 face) to 2.9 min (15 faces) on 16 vCPUs (AMD EPYC), summing to 5.1 min.", "r²SCAN relaxation in a fixed cell, 3 runs (spin-polarised, cell with vacuum): from 72 s (14 atoms, 60 k-points, 5 steps) to 3.9 min (56 atoms, 24 k-points, 6 steps) on 16 vCPUs (AMD EPYC), summing to 6.8 min.", "r²SCAN single point, 7 runs (spin-polarised): from 75 s (14 atoms, 760 k-points) to 8.0 min (56 atoms, 40 k-points, cell with vacuum) on 16 vCPUs (AMD EPYC), summing to 19 min.", "r²SCAN relaxation in a fixed cell (56 atoms, 24 k-points, spin-polarised, cell with vacuum, 9 steps): 3.4 h on 16 vCPUs (AMD EPYC).", "Together these used 62 vCPU-hours.", "These runs were for 4 cuts of its faces together."]}}